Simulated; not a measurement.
{"formula": "Na2VO(P2O7)", "space_group": "P2_1/c", "property": "relaxed structure and formation energy", "method": {"name": "r²SCAN+U (U = 1 eV on V)", "program": "dft", "known_error": "On oxides and halides with a U in our tests, it missed measured formation enthalpies by 0.03 eV per atom and volumes by 1% on average. Its competing phases and elements may have used any of our builds. Put on one zero, their energies agreed within 0.13 meV per atom in nine of ten, but about one magnetic run in fifty ended in another state."}, "notes": ["A learned potential took the relaxation's first steps, and DFT finished it. No distortion of lower symmetry was looked for, except any that an order of spins or orbitals brings, so the crystal may be unstable against one.", "The hull is built from a list of measured and predicted phases of these elements, in the same method. Most of those were relaxed by a learned potential and then loosely by DFT, which in a few left the potential's cell as it was.", "The energies of the metals with a U, and of O₂, F₂ and Cl₂, each have a shift that is fitted to measured formation enthalpies.", "A label such as Na1 counts that element's sites, in the structure's order.", "The formation energy is relative to bcc Na, V's fitted energy, black P (measured enthalpies usually start from red P or else from white P, which lies higher) and O₂'s fitted energy.", "In our tests on six oxides and oxyhalides of Ti or V with one d electron, the gap in r²SCAN with a U was 0.1 to 0.7 eV too narrow in three, but about 0.8 too wide in the three whose measured gaps are only 0.1 to 0.2 eV.", "r²SCAN+U can choose the wrong magnetic order, or give one to a crystal that really has none.", "A U can give moments to a compound with one d electron that really has none, as it does the metal SrVO₃, and VO₂, whose ions really pair."], "caution": "Some of these results are doubtful; see the notes after them.", "values": {"formation_energy_eV_per_atom": -2.524, "energy_above_hull_meV_per_atom": 9, "band_gap_eV": 2.35, "gap_is_direct": false, "least_direct_gap_eV": 2.39, "density_g_per_cm3": 2.99, "volume_Å3_per_atom": 12.24, "magnetic_order": "ferrimagnetic", "kind_of_order_is_decided_in_this_method": false, "net_moment_μB_per_formula_unit": 0.5, "dimensions_of_bonding": 3, "is_polar": false, "nearest_neighbours_Å": {"P–O": 1.5, "V–O": 1.62, "Na–O": 2.28}, "neighbours": {"Na1": "8 O at 2.28 to 3.21 Å [1 more O at 3.44 Å]", "Na2": "6 O at 2.34 to 2.84 Å [1 more O at 3.14 Å]", "V": "6 O (1 at 1.62 and 5 at 2.00 to 2.15 Å) [VO₆ octahedron, uneven bonds, angles 78 to 99°]", "P1 and P2": "4 O at 1.50 to 1.63 Å", "O1": "1 P at 1.53 Å, 1 V at 2.00 Å (P–O–V 138°) and 2 Na at 2.41 and 3.21 Å", "O2 and O8": "1 P at 1.51 Å, 1 V at 2.05 to 2.15 Å and 1 Na at 2.32 to 2.59 Å", "O3": "1 P at 1.50 Å and 3 Na (1 at 2.28, 1 at 2.34 and 1 at 2.38 Å)", "O4": "1 P at 1.53 Å, 1 V at 2.05 Å (P–O–V 134°) and 2 Na at 2.32 and 2.63 Å", "O5": "1 P at 1.52 Å, 1 V at 2.01 Å (P–O–V 130°) and 1 Na at 2.98 Å", "O6": "2 P at 1.59 and 1.63 Å (131° apart) and 2 Na at 2.84 and 2.88 Å", "O7": "1 V at 1.62 Å and 2 Na at 2.37 and 2.40 Å"}, "shortest_distances_of_other_pairs_Å": {"Na–P": 3.17, "Na–Na": 3.3, "Na–V": 3.42}, "lowest_mixture_of_other_formulas": [{"formula": "NaVO(PO4)", "space_group": "P2_1/c", "share_of_atoms": 0.615, "formation_energy_eV_per_atom": -2.557, "structure_is_from": "the Materials Project"}, {"formula": "NaPO3", "space_group": "P-1", "share_of_atoms": 0.385, "formation_energy_eV_per_atom": -2.496, "structure_is_from": "the Materials Project"}], "energy_above_that_mixture_meV_per_atom": 9}, "measured": ["Measured: volume 12.26 Å³/atom (diffraction)."], "structure": {"cell": {"a": 7.694, "b": 13.344, "c": 6.284, "beta": 99.56}, "sites": [["Na", "4e", 0.03, 0.1306, 0.4401], ["Na", "4e", 0.4342, 0.2123, 0.34], ["V", "4e", 0.2719, 0.5753, 0.7336], ["P", "4e", 0.1404, 0.1344, 0.9609], ["P", "4e", 0.328, 0.5187, 0.252], ["O", "4e", 0.0332, 0.6393, 0.6977], ["O", "4e", 0.1351, 0.0626, 0.1463], ["O", "4e", 0.2132, 0.2359, 0.0298], ["O", "4e", 0.2159, 0.5339, 0.0294], ["O", "4e", 0.27, 0.5907, 0.4145], ["O", "4e", 0.2854, 0.0924, 0.8205], ["O", "4e", 0.3912, 0.6717, 0.8184], ["O", "4e", 0.4766, 0.0246, 0.2555]], "relaxed_in": "r²SCAN+U (U = 1 eV on V)", "before_relaxation": {"source": "a calculated one from the Materials Project", "space_group": "P2_1/c", "cell": {"a": 7.823, "b": 13.626, "c": 6.372, "beta": 99.74}, "sites": [["Na", "4e", 0.0293, 0.1321, 0.4381], ["Na", "4e", 0.4357, 0.2118, 0.3406], ["V", "4e", 0.2721, 0.574, 0.7308], ["P", "4e", 0.1411, 0.1331, 0.9588], ["P", "4e", 0.3267, 0.5184, 0.25], ["O", "4e", 0.0332, 0.6374, 0.6954], ["O", "4e", 0.1399, 0.0628, 0.1459], ["O", "4e", 0.2131, 0.2337, 0.0248], ["O", "4e", 0.2166, 0.5352, 0.0281], ["O", "4e", 0.2688, 0.5893, 0.4114], ["O", "4e", 0.2817, 0.0915, 0.8149], ["O", "4e", 0.3912, 0.6721, 0.8142], ["O", "4e", 0.4791, 0.0233, 0.2552]]}}, "notes_on_the_results": {"notes": ["The lowest orders that were compared lie within 1 meV per magnetic atom of each other, so in this method the crystal would order only below about 10 K, if at all, unless other pairs of spins couple more strongly.", "Through its 8 O, Na1 shares edges with 2 Na, 2 V and 4 P, and corners with 3 Na, 2 V and 1 P. Through its 6 O, Na2 shares edges with 3 Na and 1 P, and corners with 1 Na (Na–O–Na 97°), 3 V and 3 P. Through its 6 O, V shares edges with 2 Na, and corners with 5 Na and 5 P. Through its 4 O, P1 shares edges with 3 Na, and corners with 2 Na, 2 V and 1 P (P–O–P 131°). Through its 4 O, P2 shares edges with 2 Na, and corners with 2 Na, 3 V and 1 P (P–O–P 131°).", "Learned potentials relaxed some other structures of this formula and put them higher, and DFT didn't calculate them, so one may still be lower. The nearest is in space group P4bm, and is estimated to lie about 40 meV per atom higher.", "The relaxed crystal is itself among the listed phases, one from the Materials Project, and the Materials Project or the COD lists a sample in its space group.", "The magnetic order is undecided, since the lowest states are too close to rank with confidence.", "The gap depends on the order: in r²SCAN+U and on the same k-points, another state, with opposed spins and no net moment, has a gap that is 0.17 eV wider.", "Occupations of the d shells' natural orbitals, out of 1 for each spin, with U = 1 eV on V: V, majority 0.99, 0.37, 0.30, 0.27, 0.21 and minority 0.32, 0.23, 0.21, 0.20, 0.07.", "The electrons with a U may settle in several states, and this is the lowest that a search found in this cell.", "The band gap is indirect, from the zone-boundary point k = (0, 0.5, 0) to the zone-boundary point k = (0.5, 0, −0.5). Both edges of the gap belong to the majority spin. The least direct gap within one spin lies at Γ. Here k is in the reciprocal axes of the conventional cell."]}, "run_times": {"relaxation_and_ground_state": ["The learned potential PET-OMat, first guess at the structure, which DFT may not use (52 atoms): 14 s on 4 vCPUs (AMD EPYC).", "r²SCAN+U single point, 23 runs: from 12 s (52 atoms, 18 k-points, light settings) to 2.0 min (104 atoms, 32 k-points, spin-polarised) on 16 vCPUs (AMD EPYC), summing to 13 min.", "r²SCAN+U search for the lowest filling of the orbitals (52 atoms, 6 k-points, spin-polarised, light settings): 2.2 min on 4 vCPUs (AMD EPYC).", "r²SCAN+U search for the lowest filling of the orbitals (52 atoms, 6 k-points, spin-polarised, light settings): 24 s on 16 vCPUs (AMD EPYC).", "r²SCAN+U relaxation (52 atoms, 18 k-points, spin-polarised, 9 steps): 52 s on 16 vCPUs (AMD EPYC).", "r²SCAN+U single point with band energies, 2 runs (52 atoms, 64 k-points, spin-polarised): 2.5 min (bands at 37 k-points) and 3.0 min (bands at 60 k-points) on 16 vCPUs (AMD EPYC).", "Together these used 5.5 vCPU-hours."]}}